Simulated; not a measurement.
{"title": "BH₃(g) + H* → BH₂* + H₂(g), at a surface Si atom at a step's edge on H-covered Si(001)-2×1 with unrebonded SB steps", "sort": "exchange with a surface group", "process": "epitaxy on Si from the vapour, or its doping, pretreatment or contamination", "equation": "BH₃(g) + H* → BH₂* + H₂(g)", "surface": "H-covered Si(001)-2×1 with unrebonded SB steps: a strip of the top layer, three dimers long, that repeats every eight surface spacings. The steps cross its dimer rows, and each atom of their edges keeps a dangling bond. Each dangling bond bears H. The site is a surface Si atom at a step's edge. In the equation, * marks a group on the surface.", "molecules": ["borane"], "series": [{"series": "exchange with a surface group, as the face changes (reaction: BH₃(g) + H* → BH₂* + H₂(g); crystal: Si; cover of the other sites: H)", "what_changes": "the face", "here": "(001)-2×1 with unrebonded SB steps, at a surface Si atom at a step's edge"}, {"series": "exchange with a surface group, as the reaction changes (crystal: Si; face: (001)-2×1 with unrebonded SB steps; cover of the other sites: H; at a surface Si atom at a step's edge)", "what_changes": "the reaction", "here": "BH₃(g) + H* → BH₂* + H₂(g)"}], "method": {"slab": "The slab has 7 atomic layers, and was built at the bulk's r²SCAN+rVV10 lattice constants. Its lowest two layers are held, as is the underside's ending of H. The top's reconstruction and cover were chosen, and weren't tested against others. For this record DFT relaxed all but the 128 held atoms of the slab's 304 (Si₂₀₄H₁₀₀), in a periodic cell of 15.37 by 30.75 Å at 90° (4.73 nm²) that is 25 Å high.", "dft": "Plane-wave PAW DFT in our DFT code, with a cutoff of 510 eV (around which the plane waves fade out), the single k-point (0.25, 0.25), Gaussian smearing of 0.02 eV and a dipole correction. Each gas is one molecule in a box, at the same cutoff. Structures were converged on r²SCAN+rVV10's own forces, to 0.03 eV/Å unless a doubt says otherwise, by our optimiser, in which a learned potential only chooses the next point. Each energy is then a single point with a search for lower electronic states, magnetic ones included. The values in HSE06-D3(BJ), rev-vdW-DF2, RPBE and ωB97M-V are such single points on r²SCAN+rVV10's structures, and not those methods' own minima or saddles. RPBE has no dispersion term, so can put a state that dispersion binds, as it does a large adsorbed molecule, far too high. The values on a finer k-mesh are single points on the same structures. VASP 6.6.1 repeated r²SCAN+rVV10's single points, with its own PAW datasets and a cutoff of 600 eV.", "search": "Paths were searched with the potential PET-MAD (PET-MAD-S 1.6, learned from r²SCAN without spin), with D3(BJ) added. From 1 choice of reacting atoms it relaxed 110 poses with the bonds half made, tried to climb from 16 of them to saddles, and drove the bonds from 26 other starts, and found 2 paths, repeats included. One of the lowest paths was then tried in DFT. Each saddle has a negative curvature in DFT, and was followed down on both sides. A lower path, or another reaction altogether, may exist. Any barrier between the gas and the path's start wasn't searched for in DFT.", "clusters": "A value “on a cluster” is the slab's in ωB97M-V, plus the named method's less ωB97M-V's on H13BSi4, which is cut from each structure around the reacting atoms, with H on its 8 cut bonds. A gas is its own cluster. Those runs are our DFT code's, all-electron and scalar-relativistic, with the functionals in x2c-TZVPPall with added diffuse functions, and with no counterpoise correction. CCSD(T) is on restricted Hartree–Fock orbitals, with a frozen core and frozen natural orbitals, in x2c-TZVPPall, and MP2 adds the step to x2c-QZVPPall with diffuse functions, without extrapolating. Whatever the cluster leaves out, such as most of a molecule's binding by dispersion, stays the hybrid's.", "zero_point_terms": "They are harmonic, from the vibrations of 10 atoms at and around the reacting bonds, with all the others held. Each is for r²SCAN+rVV10's own states, and needn't suit a method whose value is between others.", "warnings": "The optimiser's points go through the program's interface for dynamics, which can warn of a trajectory's energy whenever the search jumps to an unrelated structure. A real change of electronic state at a given structure shows against its single point, and is then listed as a doubt."}, "known_errors": ["This sort of step hasn't been checked against measurements. Where 17 of our saddles' energies from the gas were set against experiments, mostly for small molecules on silicon and metals, r²SCAN+rVV10 was off by 0.38 eV on average (70% of their mean size), and too low in 16. On the same structures the error was 0.30 eV (55%) in rev-vdW-DF2, 0.28 eV (51%) in RPBE.", "In 94 random steps of this kind, a second search with two to four times the tries found a path more than 0.1 eV lower, or one with no barrier, in 6, where barriers averaged 1.0 eV. Six slower ones hadn't ended, and neither search can find a mechanism that wasn't among its routes.", "On our structures, mostly of non-metals, VASP's single points repeated 133 of r²SCAN+rVV10's barriers to 0.008 eV on average (1% of their mean size), and 159 reaction energies to 0.012 eV (1%). A finer k-mesh moved such values by under 0.01 eV on average (under 1%), and by 0.17 eV at most.", "Energies are electronic ones, extrapolated to no smearing, with no zero-point, thermal or entropy terms and no spin–orbit coupling. They hold for this slab and coverage, and the slab's size wasn't varied for this case."], "doubts": ["Some of these results are doubtful; see the notes after them."], "reacting_bonds": {"site_and_mechanism": "the two bonds swap partners", "bonds_to_form": ["B305–Si27", "H306–H303"], "bonds_to_break": ["B305–H306", "Si27–H303"]}, "outcome": "One saddle was found on the path.", "values": [{"quantity": "barrier, for a later part of the step", "definition": "The energy of the saddle less that of the adsorbed complex. The path itself starts 0.40 eV above the latter, and no barrier between those two was calculated.", "eV": {"r²SCAN+rVV10": 0.88, "CCSD(T) on a cluster": 0.8, "HSE06-D3(BJ)": 0.92, "rev-vdW-DF2": 0.81, "RPBE": 0.77, "ωB97M-V": 0.86, "r²SCAN+rVV10 on a finer k-mesh": null, "r²SCAN+rVV10 in VASP": 0.86}, "agreement": "The slab's 4 methods with dispersion span 0.11 eV, or 12% of r²SCAN+rVV10's value.", "zero_point_term_to_add_eV": {"r²SCAN+rVV10": -0.13}}, {"quantity": "saddle's energy from the gas, for a later part of the step", "definition": "The energy of the saddle less that of the reactants apart. It's negative where the saddle lies below the gas's level.", "eV": {"r²SCAN+rVV10": 0.04, "CCSD(T) on a cluster": 0.19, "HSE06-D3(BJ)": 0.01, "rev-vdW-DF2": 0.02, "RPBE": 0.4, "ωB97M-V": 0.17, "r²SCAN+rVV10 on a finer k-mesh": null, "r²SCAN+rVV10 in VASP": 0.05}, "agreement": "The slab's 4 methods with dispersion agree on the sign, and span 0.16 eV. RPBE, without dispersion, has the same sign as r²SCAN+rVV10.", "zero_point_term_to_add_eV": {"r²SCAN+rVV10": 0.0}}, {"quantity": "reverse barrier, for a part of the step", "definition": "The energy of the saddle less that of the path's end.", "eV": {"r²SCAN+rVV10": 0.15, "CCSD(T) on a cluster": 0.14, "HSE06-D3(BJ)": 0.12, "rev-vdW-DF2": 0.19, "RPBE": 0.34, "ωB97M-V": 0.12, "r²SCAN+rVV10 on a finer k-mesh": null, "r²SCAN+rVV10 in VASP": 0.15}, "agreement": "The slab's 4 methods with dispersion span 0.07 eV, or 47% of r²SCAN+rVV10's value.", "zero_point_term_to_add_eV": {"r²SCAN+rVV10": 0.06}}, {"quantity": "adsorption energy", "definition": "The energy of the adsorbed complex less that of the reactants apart. It's negative where the gas binds. In that state Si27–B305 formed already, though none of the step's bonds has parted. Only places near the reacting sites were searched.", "eV": {"r²SCAN+rVV10": -0.84, "CCSD(T) on a cluster": -0.61, "HSE06-D3(BJ)": -0.9, "rev-vdW-DF2": -0.79, "RPBE": -0.36, "ωB97M-V": -0.69, "r²SCAN+rVV10 on a finer k-mesh": null, "r²SCAN+rVV10 in VASP": -0.81}, "agreement": "The slab's 4 methods with dispersion agree on the sign, and span 0.21 eV, or 25% of r²SCAN+rVV10's value. RPBE, without dispersion, has the same sign as r²SCAN+rVV10.", "zero_point_term_to_add_eV": {"r²SCAN+rVV10": 0.14}}, {"quantity": "reaction energy", "definition": "The energy of the products apart less that of the reactants apart. It's negative where the step releases energy. The surface after was relaxed from this path's end, and may not be in its lowest form.", "eV": {"r²SCAN+rVV10": -0.09, "CCSD(T) on a cluster": 0.09, "HSE06-D3(BJ)": -0.06, "rev-vdW-DF2": -0.14, "RPBE": 0.06, "ωB97M-V": 0.08, "r²SCAN+rVV10 on a finer k-mesh": null, "r²SCAN+rVV10 in VASP": -0.08}, "agreement": "The slab's 4 methods with dispersion disagree on the sign, and span 0.22 eV. RPBE, without dispersion, has the opposite sign to r²SCAN+rVV10. CCSD(T) on a cluster has the opposite sign to r²SCAN+rVV10.", "zero_point_term_to_add_eV": {"r²SCAN+rVV10": -0.09}}, {"quantity": "reaction energy before anything leaves", "definition": "The energy of the path's end less that of the reactants apart.", "eV": {"r²SCAN+rVV10": -0.11, "CCSD(T) on a cluster": 0.05, "HSE06-D3(BJ)": -0.11, "rev-vdW-DF2": -0.17, "RPBE": 0.06, "ωB97M-V": 0.05, "r²SCAN+rVV10 on a finer k-mesh": null, "r²SCAN+rVV10 in VASP": -0.1}, "agreement": "The slab's 4 methods with dispersion disagree on the sign, and span 0.22 eV, or 200% of r²SCAN+rVV10's value. RPBE, without dispersion, has the opposite sign to r²SCAN+rVV10. CCSD(T) on a cluster has the opposite sign to r²SCAN+rVV10.", "zero_point_term_to_add_eV": {"r²SCAN+rVV10": -0.06}}, {"quantity": "desorption energy of what leaves", "definition": "The energy of the products apart less that of the path's end. It includes the surface's relaxation afterwards, and no barrier to it was searched for.", "eV": {"r²SCAN+rVV10": 0.02, "CCSD(T) on a cluster": 0.03, "HSE06-D3(BJ)": 0.05, "rev-vdW-DF2": 0.04, "RPBE": 0.0, "ωB97M-V": 0.03, "r²SCAN+rVV10 on a finer k-mesh": null, "r²SCAN+rVV10 in VASP": 0.02}, "agreement": "The slab's 4 methods with dispersion agree on the sign, and span 0.03 eV.", "zero_point_term_to_add_eV": {"r²SCAN+rVV10": -0.03}}], "notes": ["No rate is given, since the barrier or the vibrations that were calculated don't support one.", "r²SCAN+rVV10 on a finer k-mesh gave no energy for the saddle, the path's end, the adsorbed complex and the surface after the step. Its calculation crashed, or ran out of time or memory."], "states": {"about": "All of these are r²SCAN+rVV10's, unless a key names another method. An atom's number is its place in the cell, and a bonded neighbour is any atom within about 1.3 times the sum of the covalent radii, which at a saddle can be a mere contact. Energies count from the surface before the step, with any arriving gas far away. An imaginary wavenumber is from DFT's curvature along a direction that the optimiser's model gave, so its size is a lower limit. Stiff vibrations are the harmonic ones above 1300 cm⁻¹, of the atoms around the reacting bonds alone. Bader's charges are left out where their basins were doubtful, and on a slab with covalent bonds between like atoms, where their signs can mislead. Löwdin's are on another scale, and are too positive by the electrons that their orbitals miss, as their mean shows. A slab's gap and edges are those of the whole thin slab at its k-points, surface states and underside included, so they aren't the material's own. Those points omit Γ, so they can overstate even the slab's gap, and serve only to compare states. Where a molecule has no bound empty level, its LUMO is a state of its box. The dipole is the whole cell's, and is positive where its positive end is on top.", "in_order": [{"state": "the surface before the step", "is": "a minimum", "lengths_Å": {"Si27–H303": 1.5}, "stiff_vibrations_per_cm": [2137, 2161], "bonded_neighbours_Å": {"Si27": "H303 1.50, Si59 2.34, Si3 2.36, Si58 2.36", "H303": "Si27 1.50"}, "loewdin_charges_e": {"Si27": 0.14, "H303": -0.05, "mean of all atoms": 0.04}, "gap_eV": {"r²SCAN+rVV10": 1.98, "HSE06-D3(BJ)": 2.43}, "band_edges_from_the_vacuum_eV": {"r²SCAN+rVV10": {"highest_filled": -5.4, "lowest_empty": -3.42}, "HSE06-D3(BJ)": {"highest_filled": -5.65, "lowest_empty": -3.22}}, "dipole_e_Å": 0.44}, {"state": "the arriving gas", "is": "a molecule of BH₃", "lengths_Å": {"B305–H306": 1.19}, "stiff_vibrations_per_cm": [2560, 2691, 2692], "bonded_neighbours_Å": {"B305": "H307 1.19, H308 1.19, H306 1.19", "H306": "B305 1.19"}, "loewdin_charges_e": {"B305": 0.02, "H306": 0.06, "mean of all atoms": 0.05}, "homo_lumo_gap_eV": {"r²SCAN+rVV10": 6.27, "HSE06-D3(BJ)": 7.17}}, {"state": "the adsorbed complex", "is": "a minimum off the path, the lowest that was found with the gas whole, which may lie at another site", "energy_eV": -0.84, "lengths_Å": {"B305–H306": 1.2, "B305–H303": 1.32, "B305–Si27": 2.25}, "stiff_vibrations_per_cm": [1575, 1866, 2170, 2438, 2534, 2607], "bonded_neighbours_Å": {"Si27": "H303 1.64, B305 2.25, Si3 2.35, Si58 2.36, Si59 2.38", "H303": "B305 1.32, Si27 1.64", "B305": "H306 1.20, H307 1.20, H308 1.22, H303 1.32, Si27 2.25", "H306": "B305 1.20"}, "loewdin_charges_e": {"Si27": 0.37, "H303": 0.1, "B305": -0.49, "H306": 0.04, "mean of all atoms": 0.04}, "gap_eV": {"r²SCAN+rVV10": 1.98, "HSE06-D3(BJ)": 2.43}, "dipole_e_Å": 0.31, "other_bonds_since_the_reactants": "H303–B305 formed"}, {"state": "the path's start", "is": "a minimum", "energy_eV": -0.44, "lengths_Å": {"B305–Si27": 2.05, "H306–H303": 0.93, "B305–H306": 1.28, "Si27–H303": 2.95}, "other_bonds_since_the_reactants": "H303–B305 formed"}, {"state": "the saddle", "is": "a saddle", "energy_eV": 0.04, "lengths_Å": {"B305–Si27": 1.98, "H306–H303": 0.75, "B305–H306": 2.18, "Si27–H303": 3.32}, "angles_deg": {"H306–B305–Si27": 108, "H303–Si27–B305": 36, "B305–H306–H303": 70, "Si27–H303–H306": 87}, "imaginary_wavenumber_per_cm": 263, "stiff_vibrations_per_cm": [2149, 2555, 2651, 4218], "bonded_neighbours_Å": {"Si27": "B305 1.98, Si59 2.35, Si58 2.36, Si3 2.39", "H303": "H306 0.75", "B305": "H308 1.19, H307 1.20, Si27 1.98", "H306": "H303 0.75"}, "loewdin_charges_e": {"Si27": 0.16, "H303": 0.08, "B305": -0.28, "H306": 0.06, "mean of all atoms": 0.04}, "gap_eV": {"r²SCAN+rVV10": 1.97, "HSE06-D3(BJ)": 2.43}, "dipole_e_Å": 0.4}, {"state": "the path's end", "is": "a minimum", "energy_eV": -0.11, "lengths_Å": {"B305–Si27": 1.94, "H306–H303": 0.74, "B305–H306": 4.12, "Si27–H303": 5.34}, "stiff_vibrations_per_cm": [2145, 2556, 2644, 4417], "bonded_neighbours_Å": {"Si27": "B305 1.94, Si59 2.34, Si58 2.35, Si3 2.42", "H303": "H306 0.74", "B305": "H307 1.19, H308 1.20, Si27 1.94", "H306": "H303 0.74"}, "loewdin_charges_e": {"Si27": 0.18, "H303": 0.04, "B305": -0.29, "H306": 0.04, "mean of all atoms": 0.04}, "gap_eV": {"r²SCAN+rVV10": 1.96, "HSE06-D3(BJ)": 2.42}, "dipole_e_Å": 0.36}, {"state": "the surface after the step", "is": "a minimum", "lengths_Å": {"B305–Si27": 1.94}, "stiff_vibrations_per_cm": [2145, 2554, 2644], "bonded_neighbours_Å": {"Si27": "B305 1.94, Si59 2.34, Si58 2.35, Si3 2.42", "B305": "H307 1.19, H308 1.20, Si27 1.94"}, "loewdin_charges_e": {"Si27": 0.18, "B305": -0.29, "mean of all atoms": 0.04}, "gap_eV": {"r²SCAN+rVV10": 1.96, "HSE06-D3(BJ)": 2.41}, "band_edges_from_the_vacuum_eV": {"r²SCAN+rVV10": {"highest_filled": -5.43, "lowest_empty": -3.47}, "HSE06-D3(BJ)": {"highest_filled": -5.69, "lowest_empty": -3.27}}, "dipole_e_Å": 0.36}, {"state": "the leaving gas", "is": "a molecule of H₂", "lengths_Å": {"H306–H303": 0.74}, "stiff_vibrations_per_cm": [4428], "bonded_neighbours_Å": {"H303": "H306 0.74", "H306": "H303 0.74"}, "loewdin_charges_e": {"H303": 0.04, "H306": 0.04, "mean of all atoms": 0.04}, "homo_lumo_gap_eV": {"r²SCAN+rVV10": 10.91, "HSE06-D3(BJ)": 11.49}}]}, "structures": {"about": "Positions in Å of the reacting groups and the atoms that hold them, with the vacuum along +z. The slab is periodic in its plane, so two bonded atoms may be printed a cell apart. The minima and saddles are r²SCAN+rVV10's.", "the path's start": "Si3 8.41 15.46 14.98; Si27 7.72 13.53 13.83; Si58 5.77 13.51 12.50; Si59 9.58 13.36 12.39; H303 7.02 11.11 15.37; B305 7.57 12.28 15.46; H306 7.08 11.53 14.54; H307 6.75 12.79 16.15; H308 8.65 11.95 15.85", "the saddle": "Si3 8.42 15.44 14.97; Si27 7.71 13.48 13.80; Si58 5.75 13.51 12.49; Si59 9.59 13.35 12.39; H303 5.99 11.31 15.62; B305 7.45 12.76 15.62; H306 6.51 10.79 15.43; H307 6.48 13.19 16.16; H308 8.30 12.24 16.28", "the path's end": "Si3 8.43 15.37 14.98; Si27 7.75 13.42 13.73; Si58 5.75 13.49 12.49; Si59 9.63 13.38 12.35; H303 5.68 10.24 17.48; B305 7.84 12.80 15.56; H306 5.98 9.58 17.34; H307 6.84 12.77 16.22; H308 8.89 12.60 16.08"}, "notes_on_the_results": {"doubts": ["The path's start lies 0.40 eV above the adsorbed complex. No path up to it was converged, so a higher saddle may lie there. Or a much easier way may start from that complex.", "At the path's start Si27–H303 parted already. No saddle was located for that, and one may lie higher."]}, "run_times": ["relaxations with the learned potential PET-MAD and D3(BJ) (304 atoms): 45 s on 8 vCPUs (AMD EPYC).", "search for the step's paths with the learned potential PET-MAD and D3(BJ) (308 atoms): 15,111 s on 16 vCPUs (AMD EPYC).", "r²SCAN+rVV10 relaxation in our DFT code, with the learned potential PET-MAD choosing the steps, 4 runs (304 to 308 atoms): 125 to 234 s each on 16 vCPUs (AMD EPYC).", "a run of our DFT code that needed more memory, 9 runs (304 to 308 atoms): 136 to 390 s each on 16 vCPUs (AMD EPYC, Intel Xeon).", "r²SCAN+rVV10 single point in our DFT code, with a search for lower electronic states, 8 runs (304 to 308 atoms): 234 to 1,474 s each on 32 vCPUs (AMD EPYC, Intel Xeon).", "r²SCAN+rVV10 relaxation of a molecule in our DFT code, with the learned potential PET-MAD choosing the steps, 2 runs (2 to 4 atoms): 18 to 29 s each on 8 vCPUs (AMD EPYC).", "r²SCAN+rVV10 single point of a molecule in our DFT code, with a search for lower electronic states, 4 runs (2 to 4 atoms): 20 to 36 s each on 8 vCPUs (AMD EPYC, Intel Xeon).", "r²SCAN+rVV10 search for saddles and their ends in our DFT code, with the learned potential PET-MAD choosing the steps (308 atoms): 3,257 s on 16 vCPUs (Intel Xeon).", "rev-vdW-DF2 single point of a molecule in our DFT code, with a search for lower electronic states, 2 runs (2 to 4 atoms): 9 to 19 s each on 8 vCPUs (AMD EPYC, Intel Xeon).", "RPBE single point of a molecule in our DFT code, with a search for lower electronic states, 2 runs (2 to 4 atoms): 6 to 11 s each on 8 vCPUs (AMD EPYC).", "HSE06-D3(BJ) single point of a molecule in our DFT code, with a search for lower electronic states, 2 runs (2 to 4 atoms): 12 to 15 s each on 8 vCPUs (AMD EPYC).", "ωB97M-V single point of a molecule in our DFT code, with a search for lower electronic states, 2 runs (2 to 4 atoms): 25 to 46 s each on 8 vCPUs (AMD EPYC).", "rev-vdW-DF2 single point in our DFT code, with a search for lower electronic states (304 atoms): 166 s on 32 vCPUs (AMD EPYC).", "RPBE single point in our DFT code, with a search for lower electronic states (304 atoms): 192 s on 16 vCPUs (AMD EPYC).", "HSE06-D3(BJ) single point in our DFT code, with a search for lower electronic states (304 atoms): 53 s on one H200.", "ωB97M-V single point in our DFT code, with a search for lower electronic states (304 atoms): 227 s on one H200.", "a run of our DFT code that needed more memory, 2 runs (304 to 306 atoms): 358 to 379 s each on 60 vCPUs (Intel Xeon).", "rev-vdW-DF2 single points on 4 structures in our DFT code, with a search for lower electronic states (308 atoms): 655 s on 32 vCPUs (AMD EPYC).", "RPBE single points on 4 structures in our DFT code, with a search for lower electronic states (308 atoms): 1,100 s on 16 vCPUs (AMD EPYC).", "HSE06-D3(BJ) single points on 4 structures in our DFT code, with a search for lower electronic states (308 atoms): 188 s on one H200.", "ωB97M-V single points on 4 structures in our DFT code, with a search for lower electronic states (308 atoms): 939 s on one H200.", "a run of our DFT code that needed more memory (308 atoms): 5,487 s on 32 vCPUs (Intel Xeon).", "r²SCAN+rVV10 force constants by finite differences in our DFT code, 5 runs (304 to 308 atoms): 1,474 to 3,497 s each on 16 vCPUs (AMD EPYC, Intel Xeon).", "r²SCAN+rVV10 force constants by finite differences in our DFT code, 2 runs (2 to 4 atoms): 39 to 43 s each on 8 vCPUs (AMD EPYC).", "single points of a molecule or a capped cluster in HSE06-D3(BJ), ωB97M-V, r²SCAN+rVV10, in a triple-zeta basis, in our DFT code, 7 runs (2 to 18 atoms): 3 to 20 s each on 8 vCPUs (AMD EPYC, Intel Xeon).", "CCSD(T) of a molecule or a capped cluster in a triple-zeta basis, with MP2 in a quadruple-zeta one, in our DFT code, 7 runs (2 to 18 atoms): 4 to 160 s each on 8 vCPUs (AMD EPYC, Intel Xeon)."]}